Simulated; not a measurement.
{"formula": "PbNiCr2O8", "space_group": "P-3m1", "property": "refractive index and optical absorption", "method": {"name": "r²SCAN+U by independent particles, moved to HSE06's gap, without excitons, local fields, phonons or spin–orbit coupling", "program": "dft", "known_error": "We have no test on magnets, and in our tests on 54 other crystals with direct gaps over 1.2 eV, it missed the refractive index measured below the gap by 3% on average."}, "notes": ["In a magnet one shift for all transitions is crude, and those within an ion's own shell, which colour many such crystals, are missing. If p, d or f levels of Pb form a band edge, spin–orbit coupling mixes them, which can brighten a weak or forbidden transition, though not one that parity forbids, and can shrink the spread between polarisations.", "Spin–orbit coupling, which is left out, narrows the band gap by an estimated 0.16 eV, and may move the onsets by as much.", "The onsets share the error of HSE06's gap. In our tests on 44 magnetic insulators of 3d metals, HSE06 missed the measured gap, mostly an edge of absorption, by 0.7 eV on average, and was usually too wide.", "The remaining notes are on the crystal's structure and ground state.", "In our tests on oxides of divalent Mn or Ni, the gap in r²SCAN with a U was mostly too narrow, by up to 1.8 eV.", "With spin–orbit coupling a gap in r²SCAN+U is usually too narrow, so it needn't be nearer the real one than the gap without.", "r²SCAN+U can choose the wrong magnetic order, or give one to a crystal that really has none."], "caution": "The crystal's structure or ground state is in some doubt; see the notes after the results.", "values": {"refractive_index_at_long_wavelengths": 2.21, "electronic_permittivity": 4.9, "refractive_index_at_589_nm": 2.33, "refractive_index_at_589_nm_by_polarisation": {"across c": 2.37, "along c": 2.26}, "birefringence_at_long_wavelengths": 0.07, "birefringence_at_589_nm": 0.113, "abbe_number": 13, "onset_of_direct_absorption_at_1_per_μm_eV": 3.67, "onset_above_band_gap_eV": 0.13, "onset_of_direct_absorption_at_10_per_μm_eV": 3.84, "direct_absorption_at_589_nm_per_μm": 0, "efficiency_of_an_ideal_solar_cell_0.5_μm_thick_by_direct_absorption_percent": 0.6}, "structure": {"cell": {"a": 5.431, "c": 6.723}, "sites": [["Pb", "1a", 0, 0, 0], ["Ni", "1b", 0, 0, 0.5], ["Cr", "2d", "1/3", "2/3", 0.2358], ["O", "2d", "1/3", "2/3", 0.9955], ["O", "6i", 0.1664, 0.8336, 0.311]], "relaxed_in": "r²SCAN+U (U = 2.4 eV on Ni and 1 eV on Cr)", "starting_structure": "a calculated one from the Alexandria database"}, "ground_state": {"method": "r²SCAN+U", "program": "dft", "energy_above_hull_meV_per_atom": 35, "magnetic_order": "ferromagnetic", "kind_of_order_is_decided_in_this_method": false}, "notes_on_the_results": {"notes": ["Every transition is moved up by 1.01 eV, which makes the least direct gap 3.64 eV, as in HSE06. The band gap in HSE06 is 3.53 eV, and without phonons nothing is absorbed between the two.", "The transition across r²SCAN+U's least direct gap, at A, is forbidden or nearly so: its Kane energy 2|p|²/m is under 0.01 eV. The first transition at that point whose mean Kane energy is 1 eV or more lies 0.44 eV higher.", "Some polarisation reaches 1 per μm at 3.66 eV, and at 3.77 eV all of them do, a spread of 0.11 eV. By axis, it is first reached at 3.66 eV across c and 3.77 eV along c.", "Up to 11 eV, the mean ε₂, smoothed by 0.1 eV, has peaks of 7.1 at 4.2 eV, 7.0 at 6.1 eV, 5.1 at 8.3 eV and 5.6 at 9.1 eV.", "The remaining notes are on the crystal's structure and ground state.", "The magnetic order is undecided, since the lowest states are too close to rank with confidence."]}, "run_times": {"this_property": ["HSE06 single point with band energies (12 atoms, 48 k-points, bands at 4 k-points, spin-polarised): 44 s on 16 vCPUs (Intel Xeon).", "r²SCAN+U single point with independent-particle optics (12 atoms, 288 k-points, 107 bands, k·p interpolation between the k-points, spin-polarised): 1.9 min on 4 vCPUs (Intel Xeon).", "r²SCAN+U single point with independent-particle optics (12 atoms, 288 k-points, 1 k-point for the optics, 35 empty bands, spin-polarised): 2.0 min on 4 vCPUs (Intel Xeon).", "Together these used 28 vCPU-minutes."]}}